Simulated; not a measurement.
{"formula": "RbMo3Te3", "space_group": "P6_3/m", "property": "vacancy", "of": {"defect": "Rb vacancy", "charge": 0}, "method": {"name": "r²SCAN+rVV10 supercell, relaxed in a fixed cell", "program": "dft", "known_error": "In 25 pure metals the vacancy's energy was 0.3 eV from the measured one on average and up to 1.1 eV off; no alloy or metallic compound was checked, and of magnetic compounds only two oxides, whose O vacancies were 0.3 and 0.9 eV too high."}, "notes": ["It is in a supercell of 70 atoms that repeats every 10.9 Å.", "In the compound the chemical potential of Rb is at most its element's, and wherever it is lower, the vacancy costs less by as much.", "The values leave out spin–orbit coupling."], "caution": "The crystal's structure or ground state is in some doubt; see the notes after the results.", "structure": {"cell": {"a": 9.854, "c": 4.59}, "sites": [["Rb", "2c", "1/3", "2/3", 0.25], ["Mo", "6h", 0.0264, 0.166, 0.25], ["Te", "6h", 0.3552, 0.299, 0.25]], "relaxed_in": "r²SCAN+rVV10", "starting_structure": "a calculated one from the Materials Project"}, "values": {"formation_energy_with_its_atom_put_in_its_element_eV": 2.21, "the_same_with_no_atom_moved_eV": 2.24, "element_as": "bcc Rb (space group Im-3m)", "change_of_net_moment_muB": 0.0}, "ground_state": {"method": "r²SCAN+rVV10", "program": "dft", "energy_above_hull_meV_per_atom": 0, "magnetic_order": "none"}, "notes_on_the_results": {"notes": ["Relaxing moves the nearest atoms: 9 Te by 0.01 Å inwards; 3 Mo by under 0.01 Å.", "A learned potential (PET-OMat) gave DFT its first guess, and found no other low minimum by pushing the atoms around this vacancy.", "The remaining notes are on the crystal's structure and ground state.", "The ground state's bands, in r²SCAN+rVV10, touch or overlap only slightly, and that functional can close a real gap."]}, "run_times": {"this_property": ["The learned potential PET-OMat, relaxations of a supercell with a vacancy (69 atoms, 1 defect position): 32 s on 16 vCPUs (AMD EPYC).", "r²SCAN+rVV10 relaxation in a fixed cell, 2 runs (8 k-points, 4 steps): 45 s (69 atoms) and 62 s (70 atoms) on 16 vCPUs (AMD EPYC).", "r²SCAN+rVV10 single point, 4 runs (69 atoms): from 41 s (8 k-points) to 87 s (24 k-points) on 16 vCPUs, summing to 4.7 min.", "r²SCAN+rVV10 single point, 2 runs (14 atoms): 31 s (40 k-points) and 57 s (120 k-points) on 4 vCPUs (Intel Xeon).", "Together these used 2.0 vCPU-hours.", "Its runs, timed or not, include those on the perfect crystal, but not any shared ones behind its element's energy."]}}